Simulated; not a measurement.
{"formula": "Mg4MnTe4Se", "space_group": "I-4", "property": "relaxed structure and formation energy", "method": {"name": "r²SCAN+rVV10", "program": "dft", "known_error": "On compounds with a large volume per atom in our tests, it missed measured formation enthalpies by 0.06 eV per atom and volumes by 1.7% on average. Its competing phases and elements may have used any of our builds. Put on one zero, their energies agreed within 0.13 meV per atom in nine of ten, but about one magnetic run in fifty ended in another state."}, "notes": ["A learned potential took the relaxation's first steps, and DFT finished it. No distortion of lower symmetry was looked for, except any that an order of spins or orbitals brings, so the crystal may be unstable against one.", "The values with spin–orbit coupling rest on a further run, with no atom moved and the spins started along c. All the others leave it out.", "The hull is built from a list of measured and predicted phases of these elements, in the same method. Most of those were relaxed by a learned potential and then loosely by DFT, which in a few left the potential's cell as it was.", "In our tests the cohesive energies of 22 transition metals missed by 0.4 eV per atom on average, and a compound carries its elements' errors in proportion.", "Our list of phases has no other structure of this formula, so none was compared.", "Its gap is called direct or indirect in the zone of the magnetic cell, which is twice as large as the crystal's primitive cell and folds its bands.", "Without a U, the gap in r²SCAN+rVV10 of a compound with moments on an open d shell can be several times too narrow.", "With spin–orbit coupling a gap in r²SCAN+rVV10 is usually too narrow, so it needn't be nearer the real one than the gap without.", "r²SCAN+rVV10 can choose the wrong magnetic order, or give one to a crystal that really has none."], "caution": "Some of these results are doubtful; see the notes after them.", "values": {"formation_energy_eV_per_atom": -1.005, "energy_above_hull_meV_per_atom": 21, "cohesive_energy_eV_per_atom": 3.35, "band_gap_eV": 2.63, "gap_is_direct": true, "least_direct_gap_eV": 2.63, "density_g_per_cm3": 3.92, "volume_Å3_per_atom": 31.37, "magnetic_order": "antiferromagnetic", "kind_of_order_is_decided_in_this_method": true, "net_moment_μB_per_formula_unit": 0.0, "formation_energy_with_spin_orbit_eV_per_atom": -0.996, "band_gap_with_spin_orbit_eV": 2.44, "dimensions_of_bonding": 3, "is_polar": false, "nearest_neighbours_Å": {"Mg–Se": 2.58, "Mn–Te": 2.73}, "neighbours": {"Mg": "1 Se at 2.58 Å and 3 Te (2 at 2.78 and 1 at 2.79 Å) [MgSeTe₃ tetrahedron, angles 105 to 113°]", "Mn": "4 Te at 2.73 Å [MnTe₄ tetrahedron]", "Te": "1 Mn at 2.73 Å and 3 Mg (2 at 2.78 and 1 at 2.79 Å)", "Se": "4 Mg at 2.58 Å"}, "lowest_mixture_of_other_formulas": [{"formula": "MgTe", "space_group": "P6_3mc", "share_of_atoms": 0.6, "formation_energy_eV_per_atom": -1.029, "structure_is_from": "the Materials Project"}, {"formula": "MgSe", "space_group": "Fm-3m", "share_of_atoms": 0.2, "formation_energy_eV_per_atom": -1.473, "structure_is_from": "the Materials Project"}, {"formula": "MnTe", "space_group": "P4/nmm", "share_of_atoms": 0.2, "formation_energy_eV_per_atom": -0.568, "structure_is_from": "our own calculations"}], "energy_above_that_mixture_meV_per_atom": 21}, "structure": {"cell": {"a": 9.968, "c": 6.315}, "sites": [["Mg", "8g", 0.0946, 0.3089, 0.4828], ["Mn", "2a", 0, 0, 0], ["Te", "8g", 0.0989, 0.7985, 0.7536], ["Se", "2c", 0, 0.5, 0.25]], "relaxed_in": "r²SCAN+rVV10", "before_relaxation": {"source": "a calculated one, made by putting other elements into a structure from the Materials Project or the Crystallography Open Database and relaxing it with the learned potential PET-OMat", "space_group": "I-4", "cell": {"a": 10.062, "c": 6.366}, "sites": [["Mg", "8g", 0.0946, 0.3082, 0.4819], ["Mn", "2a", 0, 0, 0], ["Te", "8g", 0.0979, 0.7993, 0.7564], ["Se", "2c", 0, 0.5, 0.25]]}}, "notes_on_the_results": {"notes": ["Through its 3 Te and 1 Se, Mg shares corners with 9 Mg (Mg–Se/Te–Mg 108 to 111°) and 3 Mn. Through its 4 Te, Mn shares corners with 12 Mg.", "The formation energy is relative to hcp Mg, antiferromagnetic δ-Mn (lower in r²SCAN+rVV10 than its usual form), trigonal Te and trigonal Se.", "The MnTe in the mixture lies 12 meV per atom below its usual form, which is in space group P6_3/mmc (COD 1537607).", "Its band edges weren't searched for again with spin–orbit coupling, so its gap with that may be too wide."]}, "run_times": {"relaxation_and_ground_state": ["The learned potential PET-OMat, first guess at the structure, which DFT may not use (10 atoms): 10 s on 4 vCPUs (AMD EPYC).", "r²SCAN+rVV10 single point, 3 runs (spin-polarised): from 13 s (10 atoms, 32 k-points, light settings) to 24 s (20 atoms, 16 k-points, light settings) on 4 vCPUs (AMD EPYC), summing to 52 s.", "r²SCAN+rVV10 single point, 4 runs (spin-polarised): from 10 s (20 atoms, 16 k-points, light settings) to 31 s (20 atoms, 80 k-points) on 16 vCPUs (AMD EPYC), summing to 69 s.", "r²SCAN+rVV10 relaxation (10 atoms, 32 k-points, spin-polarised, 4 steps): 12 s on 16 vCPUs (AMD EPYC).", "r²SCAN+rVV10 single point with band energies, 3 runs (20 atoms, spin-polarised): from 21 s (12 k-points, bands at 11 k-points) to 67 s (80 k-points, bands at 38 k-points) on 16 vCPUs (AMD EPYC), summing to 2.0 min.", "r²SCAN+rVV10+SOC single point with band energies (20 atoms, 12 k-points, bands at 11 k-points): 3.9 min on 16 vCPUs (AMD EPYC).", "Together these used 2.0 vCPU-hours."]}}